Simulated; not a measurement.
{"formula": "Sr2Sc2Si2O", "space_group": "I4/mmm", "property": "optical response and colour of a metal", "method": {"name": "r²SCAN", "program": "dft", "known_error": "In our tests on 21 metals, its reflectance near 633 nm missed the measured one by 4 percentage points in the median, but by 19 to 28 in copper, TiN and AuAl₂, and in an earlier test by 38 in VN."}, "notes": ["The spectrum is that of independent particles, without local fields or spin–orbit coupling. The free electrons' damping isn't calculated, but taken as 0.1 eV. The transitions between bands are smeared by 0.1 eV, and their lifetimes, which would smooth peaks and dips, are left out.", "A reflectance is a flat surface's at normal incidence, and the colour is that of its mirror reflection in daylight. They and ε are means over polarisations. The film is free-standing and has that mean ε, and the sunlight is AM1.5G. The sphere is far smaller than the wavelength, and a value for a range is a mean over photon energy. The dip is the lowest clear local minimum from 390 to 750 nm, and its place is only rough."], "caution": "Some of these results are doubtful; see the notes after them.", "structure": {"cell": {"a": 4.388, "c": 16.301}, "sites": [["Sr", "4e", 0, 0, 0.17], ["Sc", "4c", 0, 0.5, 0], ["Si", "4e", 0, 0, 0.3839], ["O", "2a", 0, 0, 0]], "relaxed_in": "r²SCAN", "starting_structure": "a guess, made by putting other elements into another crystal's structure, and relaxing or resizing it with learned potentials"}, "values": {"unscreened_plasma_energy_of_free_electrons_eV": null, "polarisation_of_plasmon_and_onset": "none, as they are those of the mean ε", "lowest_plasmon_eV": null, "interband_onset_eV": null, "reflectance_percent": {"450 nm": 44, "550 nm": 37, "633 nm": 37, "650 nm": 39}, "permittivity_at_633_nm": {"ε1": 5.3, "ε2": 10}, "dip_in_reflectance": {"wavelength_nm": 600, "reflectance_percent": 36}, "interband_ε2": {"0.5 eV": 14, "0.75 eV": 16, "1 eV": 13, "1.25 eV": 12, "1.5 eV": 13, "2 eV": 10, "3 eV": 9.4, "5 eV": 4.9}, "colour_CIELAB": {"L*": 68, "a*": 0, "b*": -6, "C*": 6}, "sunlight_absorbed_by_an_opaque_piece_percent": 59, "daylight_through_a_10_nm_film_percent": 38, "width_of_hyperbolic_range_eV": 0.0, "absorption_of_a_small_sphere_in_water_um2_per_um3": {"400 to 700 nm": 16, "700 to 1350 nm": 5.2}, "mean_interband_ε2_from_800_to_2500_nm": 14}, "ground_state": {"method": "r²SCAN", "program": "dft", "energy_above_hull_meV_per_atom": 0, "magnetic_order": "none"}, "notes_on_the_results": {"notes": ["In this method it is a semimetal, whose few free carriers depend on how the Fermi level is smeared. Their plasma energy comes out about 0.5 eV (0.6 across c and 0.1 along c), which is too rough to count as a value, and the plasmon gets none either.", "Up to 8 eV, the mean ε₂ of the transitions between bands has local peaks of 16 at 0.7 eV, 15 at 1.6 eV, 14 at 2.6 eV and 6.2 at 6.2 eV. It is already over 1 at 0.3 eV, the lowest energy that is looked at, so no onset is given.", "Between 0.5 and 5 eV, a small sphere of it in water absorbs with its most prominent peak at 4.36 eV, where its cross-section for each volume is 81 μm² per μm³ and ε is −1.6 + 3.8i for the polarisation that absorbs most. The sphere's plasmon needs ε₁ near −3.5 and a small ε₂.", "From 4.62 eV to 5.94 eV, ε₁ is negative for one polarisation and positive for another, and that is the widest of several such stretches. But to count as hyperbolic it has to be larger in size than ε₂ in both, and no such range is 0.05 eV wide. Within that stretch it comes nearest at 5.42 eV, where ε is 2.2 + 4.6i across c and −2.4 + 5.0i along c.", "The remaining notes are on the crystal's structure and ground state.", "The ground state's bands, in r²SCAN, touch or overlap only slightly, and that functional can close a real gap."]}, "run_times": {"this_property": ["r²SCAN single point with independent-particle optics (7 atoms, 400 k-points, 200-point k-mesh for the optics, 93 bands, k·p interpolation between the k-points): 48 s on 4 vCPUs (AMD EPYC)."]}}